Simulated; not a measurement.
{"formula": "MgZnNiF6", "space_group": "P-31c", "property": "magnetic ground state among collinear orders", "method": {"name": "r²SCAN+U (U = 2.4 eV on Ni)", "program": "dft", "known_error": "On oxides and halides with a U in our tests, it told rightly whether a magnet has a net moment or is an antiferromagnet in 158 of 184, missed measured ordered moments by 0.3 μB on average, and gave an order to 10 of 11 that really have none. Its competing phases and elements may have used one too. Put on one zero, their energies agreed within 0.13 meV per atom in nine of ten, but about one magnetic run in fifty ended in another state."}, "notes": ["The moments are spins alone, and a site's is that within a sphere whose radius is about 0.4 of its atom's shortest bond.", "In our tests on five chlorides and bromides, the gap in r²SCAN with a U was up to 1.5 eV too narrow. We have tested no fluoride, whose gap may be several eV too narrow."], "caution": "Some of these results are doubtful; see the notes after them.", "values": {"magnetic_order": "antiferromagnetic", "kind_of_order_is_decided_in_this_method": true, "net_moment_μB_per_formula_unit": 0.0, "site_moments_μB": {"Ni": [1.77, -1.77]}, "list_of_orders": [{"order": "the ground state's order (spins opposed in all of the Ni–Ni pairs at 4.38 Å and none at 5.09 Å)", "energy_meV_per_magnetic_atom": -0.9}, {"order": "spins opposed in none of the Ni–Ni pairs at 4.38 Å and 2/3 at 5.09 Å", "energy_meV_per_magnetic_atom": -0.6}, {"order": "spins opposed in half of the Ni–Ni pairs at 4.38 Å and 2/3 at 5.09 Å", "energy_meV_per_magnetic_atom": -0.4}, {"order": "spins opposed in half of the Ni–Ni pairs at 4.38 Å and none at 5.09 Å", "energy_meV_per_magnetic_atom": -0.4}, {"order": "parallel spins", "energy_meV_per_magnetic_atom": 0}]}, "structure": {"cell": {"a": 5.09, "c": 8.765}, "sites": [["Mg", "2c", "1/3", "2/3", 0.25], ["Zn", "2d", "2/3", "1/3", 0.25], ["Ni", "2b", 0, 0, 0], ["F", "12i", 0.0068, 0.3361, 0.1286]], "relaxed_in": "r²SCAN+U (U = 2.4 eV on Ni)", "starting_structure": "a calculated one from the Alexandria database"}, "ground_state": {"method": "r²SCAN+U", "program": "dft", "energy_above_hull_meV_per_atom": 41}, "notes_on_the_results": {"notes": ["By their coarse meshes of k-points, the list's energies can be several meV off.", "The lowest orders that were compared lie within 1 meV per magnetic atom of each other, so in this method the crystal would order only below about 10 K, if at all, unless other pairs of spins couple more strongly.", "Spins are opposed in all of the Ni–Ni pairs at 4.38 Å and in none at 5.09 Å. The spins form alternating (001) layers, 4.4 Å apart.", "This is the lowest state found from eight collinear starts. The list's distances and energies, per Ni, are from rougher runs with fewer k-points, on the structure relaxed from parallel spins. With the full k-points, and relaxed only where that promised a gain, this state lies 0.9 meV per Ni below parallel spins. Relaxing this order promised next to no gain, so its structure is the one to which the parallel start relaxed. The list leaves out further states, from −0.3 up."]}}